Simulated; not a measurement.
{"formula": "Cs2Li3GaO4", "space_group": "Ibam", "property": "band gap under pressure", "method": {"name": "r²SCAN, from cells of slightly less and more volume with the shape and atoms relaxed, at 0 K", "program": "dft", "known_error": "In our tests of r²SCAN on nine mostly stiff crystals without moments, the gap's dE/d ln V was on average 1.0 eV from the measured one and its dE/dP 7 meV per GPa, though a soft crystal's error per GPa can be many times that."}, "notes": ["The remaining notes are on the crystal's structure and ground state.", "The gap in r²SCAN is typically 20 to 30% too narrow, by our tests."], "values": {"gap_slope_with_pressure_meV_per_GPa": 109, "gap_slope_with_log_volume_eV": -5.49, "least_direct_gap_slope_with_log_volume_eV": -4.7, "hydrostatic_bulk_modulus_GPa": 50.6}, "structure": {"cell": {"a": 5.021, "b": 9.987, "c": 11.854}, "sites": [["Cs", "8j", 0.2394, 0.1276, 0], ["Li", "4a", 0, 0, 0.25], ["Li", "8g", 0, 0.2404, 0.25], ["Ga", "4b", 0.5, 0, 0.25], ["O", "16k", 0.2329, 0.3822, 0.1765]], "relaxed_in": "r²SCAN", "starting_structure": "a calculated one from the Materials Project"}, "ground_state": {"method": "r²SCAN", "program": "dft", "energy_above_hull_meV_per_atom": 0, "band_gap_eV": 4.63, "magnetic_order": "none"}, "notes_on_the_results": {"notes": ["With 2% less and more volume (steps of 0.02 in ln V), and the shape and atoms relaxed, the pressure changes by +1.06 and −0.96 GPa, which is a bulk modulus of 50.6 GPa. Each 1% of volume changes a by 0.27%, b by 0.27% and c by 0.46%.", "The r²SCAN gap changes by +109 meV when squeezed and by −111 meV when stretched, so dE/d ln V is −5.49 eV and dE/dP is 108.5 meV per GPa.", "The least direct gap changes by +93 meV when squeezed and by −95 meV when stretched, so its dE/d ln V is −4.70 eV and its dE/dP is 92.9 meV per GPa."]}, "run_times": {"this_property": ["r²SCAN relaxation in a fixed cell, 6 runs (20 atoms, 144 k-points): from 12 s (2 steps) to 18 s (3 steps) on 16 vCPUs (AMD EPYC), summing to 87 s.", "r²SCAN single point with band energies, 3 runs (20 atoms, 45 k-points): from 8 s (bands at 50 k-points) to 9 s (bands at 38 k-points) on 16 vCPUs (AMD EPYC), summing to 25 s.", "Together these used 30 vCPU-minutes."]}}